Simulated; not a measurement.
{"formula": "IrO2", "space_group": "P4_2/mnm", "property": "relaxed structure and ground state", "method": {"name": "BEEF-vdW", "program": "VASP 6.6.1", "in_general": "The crystal is relaxed with density functional theory in VASP, a plane-wave PAW code, using BEEF-vdW, a nonlocal van der Waals functional that was trained on molecules, solids and surfaces, with spin. DFT starts from a learned potential's guess (PET-MAD or PET-OMat) where that lies near the starting structure, and from the starting structure too where the guess goes far. A few collinear magnetic orders are tried wherever a moment survives, and the relaxation keeps the starting symmetry unless such an order lowers it. All this is at 0 K, for perfectly ordered crystals, without zero-point energy, spin–orbit coupling or a Hubbard U. VASP gives the energies, forces and stresses, and our own optimiser moves the atoms and the cell, with the stress corrected for the finite cutoff."}, "structure": {"cell": {"a": 4.551, "c": 3.194}, "sites": [["Ir", "2a", 0, 0, 0], ["O", "4f", 0.3082, 0.3082, 0]], "relaxed_in": "BEEF-vdW", "starting_structure": "a measured one from the Crystallography Open Database", "before_relaxation": {"space_group": "P4_2/mnm", "cell": {"a": 4.505, "c": 3.159}, "sites": [["Ir", "2a", 0, 0, 0], ["O", "4f", 0.3077, 0.3077, 0]]}}, "values": {"volume_Å3_per_atom": 11.03, "density_g_per_cm3": 11.26, "formation_energy_eV_per_atom": -0.766, "band_gap_eV": 0.0, "magnetic_order": "none"}, "measured": ["Measured at an unlisted temperature: a = 4.505 Å and c = 3.159 Å (Bolzan et al., Acta Crystallographica B, 1997; COD 2101854). The relaxed volume is 3.2% larger. In the measured cell, the relaxed fractional coordinates put every atom within 0.01 Å of its measured place."], "notes_on_the_results": {"notes": ["Relaxed IrO₂: space group P4_2/mnm, 6 atoms in the primitive cell, 11.03 Å³ per atom, 11.26 g/cm³", "Neighbours: Ir has 6 O (2 at 1.98 and 4 at 2.02 Å) [IrO₆ octahedron, angles 75 to 105°]. O has 3 Ir (1 at 1.98 and 2 at 2.02 Å). The shortest Ir–Ir distance is 3.19 Å.", "Formation energy: −0.766 eV per atom, from fcc Ir (space group Fm-3m) and O₂ molecules.", "Magnetism: no moments. No lower state came from starting with parallel or opposed spins.", "Band gap (BEEF-vdW): none, so it is a metal. The density of states at the Fermi level, averaged over about 0.1 eV, is 0.52 per eV per atom."]}, "run_times": {"this_calculation": ["VASP, BEEF-vdW single point, 10 runs: from 18 s (6 atoms, 200 k-points, light settings) to 1.9 min (12 atoms, 96 k-points, spin-polarised, light settings) on 16 vCPUs, summing to 8.3 min.", "The learned potential PET-OMat, finite-difference Hessian to precondition DFT's relaxation (6 atoms): 8 s on 4 vCPUs (AMD EPYC).", "VASP, BEEF-vdW relaxation (6 atoms, 300 k-points, 4 steps): 71 s on 16 vCPUs (Intel Xeon).", "VASP, BEEF-vdW single point with band energies (6 atoms, 648 k-points, bands at 165 k-points): 83 s on 16 vCPUs (AMD EPYC).", "Together these used 2.9 vCPU-hours."]}}